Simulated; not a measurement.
{"formula": "V6CoRh", "space_group": "Pm-3", "property": "magnetic moments under pressure", "method": {"name": "r²SCAN, from cells of slightly less and more volume with the shape and atoms relaxed, at 0 K", "program": "dft", "known_error": "In our tests of r²SCAN on three strongly magnetic metals, the net moment's fall with pressure was within 12% of the measured one in two of them, but three times too small in YFe₂, and in 29 crystals whose d ln m/d ln V was 1 or more, another meta-GGA found no magnetic order in half, and typically differed by a factor of two in the rest."}, "notes": ["The remaining notes are on the crystal's structure and ground state.", "r²SCAN puts the magnetic metals Cr, Fe and Co too low in energy beside many of their compounds, so one that has been made can seem unstable, most of all where that element is among its competing phases."], "caution": "The crystal's structure or ground state is in some doubt; see the notes after the results.", "values": {"log_moment_slope_with_log_volume": 15.7, "hydrostatic_bulk_modulus_GPa": 221}, "structure": {"cell": {"a": 4.686}, "sites": [["V", "6f", 0.2458, 0, 0.5], ["Co", "1a", 0, 0, 0], ["Rh", "1b", 0.5, 0.5, 0.5]], "relaxed_in": "r²SCAN", "starting_structure": "a calculated one from the Materials Project"}, "ground_state": {"method": "r²SCAN", "program": "dft", "energy_above_hull_meV_per_atom": 11, "magnetic_order": "antiferromagnetic", "kind_of_order_is_decided_in_this_method": false}, "notes_on_the_results": {"notes": ["With 2% less and more volume (steps of 0.02 in ln V), and the shape and atoms relaxed, in the same magnetic order, the pressure changes by +4.61 and −4.24 GPa, which is a bulk modulus of 221 GPa.", "The integral of the spin density's size, which is 0.13 μB per atom, changes by −36.80% when squeezed and by +25.99% when stretched, so d ln m/d ln V is 15.70.", "The remaining notes are on the crystal's structure and ground state.", "The magnetic order is undecided, since the lowest states are too close to rank with confidence. Only some starts reach its moments, and DFT often gives such a metal moments that the real one lacks, so this one's may not be real."]}, "run_times": {"this_property": ["r²SCAN relaxation in a fixed cell, 7 runs (16 atoms, 448 k-points, spin-polarised): from 40 s (1 step) to 75 s (3 steps) on 16 vCPUs (AMD EPYC), summing to 7.1 min."]}}